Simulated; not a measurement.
{"material": "amorphous B₁O₁.₀₉N₀.₂₇ on monolayer MoSe₂", "family": "amorphous insulators on monolayer channels", "design": {"channel": "MoSe2", "host": "B", "guest": null, "share": 0.4, "nitrogen": 0.2}, "what": "one periodic stack of amorphous B₁O₁.₀₉N₀.₂₇ and monolayer MoSe₂, with two interfaces", "formula": "Mo12B67H8N19O76Se24", "method": "A stack is periodic, with one perfect trigonal prismatic sheet of 12 formula units between the two faces of a film of the insulator. The film was melted and quenched alone by the learned potential PET-MAD, with every mass set to 25 u, and four hydrogens on each face, which extra anions balance (two H₂O in an oxide). Restraints kept it within 21 Å, the anions apart, and each hydrogen on an anion near its face. That potential, with D3's dispersion, laid the sheet on the film and set the stack's height. Then r²SCAN+rVV10 relaxed its atoms for up to about eight steps at Γ, and r²SCAN at one other k-point lined up the sheet and the film's middle by the potentials at their atoms. The insulator's edges are medians over 6 cells of the glass alone, which PET-MAD quenched and r²SCAN relaxed. They are from PBE0 with 1/ε∞ of exact exchange, in one snapshot of PET-MAD's zero-point and 300 K vibrations. The sheet is cut from the 2H crystal, as r²SCAN+rVV10 relaxes that. Its edges are the free sheet's in HSE06, each moved as spin–orbit coupling moves r²SCAN's. The code is our DFT code, but for the crystal, the spin–orbit shifts and the glass's ε∞, which are VASP's.", "check_against_measurements": {"summary": "This method failed its check, against 20 barriers for holes by photoemission on MoS₂ and WS₂ of one or more layers. A change of insulator was 1.31 eV off (root mean square), where 0.5 was allowed and predicting no change gives 1.28. The values were 1.0 eV off, and the worst, one each of TiO₂ and ZnO, 2.5 eV. Three changes of channel on silica were 0.95 eV off, against 0.57. Six conduction edges by internal photoemission were from 0.4 eV too low to 1.4 eV too high. These figures are from before hydrogen was tethered to the anions in the melt. The channel's gap, which the barrier for electrons subtracts, is unchecked, as are the density, the permittivity and the bonds.", "properties": {}}, "caveats": ["The barriers rest on the dipoles of the film's faces, which the potential and the assumed amount of hydrogen set, and the standard errors leave that out. The potential feels no long-range field, and nothing keeps a film unpolarised. So a stack's barriers are for the film's middle, between faces whose own can differ by 2 eV. An insulator that is grown on a sheet may meet it quite differently, and its screening of the sheet's gap isn't included.", "A stack has a gap if r²SCAN gives it over 0.3 eV at its one k-point. The others are averaged in, and the mean is unsound if they are the majority.", "By our own rule, a cell is partly crystallised if its cations' strongest Bragg peak is over half a perfect crystal's. Glassy ones have 0.15 to 0.4 of it, and some lie between.", "The hybrid's gaps of these glasses can miss those of real films by about 2 eV either way. Silica's is 9.9 eV against a measured 8.9 (Afanas'ev and Stesmans, 2000).", "The quick quench leaves defects in some films, such as molecules of water, or silicon with under four anions."], "this_stack": {"electron_barrier_ev": 4.368, "hole_barrier_ev": 2.204, "r2scan_gap_at_one_k_point_ev": 0.041}, "mean_of_all_stacks": {"electron_barrier_ev": 2.953, "hole_barrier_ev": 3.617, "percent_with_a_gap": 81.25}, "partly_crystallised": false, "strongest_bragg_peak_of_the_cations": 0.126, "closest_pair_across_without_hydrogen": {"atoms": "Se–O", "angstrom": 2.98}, "hydrogens_on_no_anion": 0, "oxygens_with_two_or_more_hydrogens": 0, "quench_ps": 15.0, "structure_from_learned_potential": {"lattice_angstrom": [[11.46, 0.0, 0.0], [-5.73, 9.924, 0.0], [0.0, 0.0, 27.135]], "sites_fractional": [["Mo", 0.1555, 0.6606, 0.0563], ["Se", 0.8221, 0.3278, 0.9953], ["Se", 0.8228, 0.3271, 0.1172], ["Mo", 0.3224, 0.9936, 0.0566], ["Se", 0.9874, 0.6603, 0.9963], ["Se", 0.9889, 0.6609, 0.1176], ["Mo", 0.1554, 0.16, 0.0563], ["Se", 0.8231, 0.8274, 0.995], ["Se", 0.8221, 0.8275, 0.1159], ["Mo", 0.3222, 0.4942, 0.0559], ["Se", 0.9894, 0.161, 0.9951], ["Se", 0.9886, 0.1603, 0.1172], ["Mo", 0.4894, 0.8275, 0.0563], ["Se", 0.1551, 0.4944, 0.995], ["Se", 0.155, 0.4928, 0.1164], ["Mo", 0.489, 0.3272, 0.0562], ["Se", 0.1563, 0.9933, 0.9955], ["Se", 0.156, 0.9944, 0.1176], ["Mo", 0.6549, 0.6604, 0.0558], ["Se", 0.3221, 0.3268, 0.9951], ["Se", 0.322, 0.3276, 0.117], ["Mo", 0.8223, 0.9944, 0.0559], ["Se", 0.4887, 0.6611, 0.9949], ["Se", 0.4889, 0.6607, 0.117], ["Mo", 0.6563, 0.1605, 0.0565], ["Se", 0.3223, 0.8274, 0.9955], ["Se", 0.3228, 0.827, 0.1174], ["Mo", 0.8215, 0.4937, 0.0568], ["Se", 0.4893, 0.1601, 0.9955], ["Se", 0.4893, 0.1607, 0.1171], ["Mo", 0.9897, 0.8278, 0.0566], ["Se", 0.6559, 0.4934, 0.995], ["Se", 0.6544, 0.4945, 0.1172], ["Mo", 0.9888, 0.3269, 0.0559], ["Se", 0.6556, 0.9943, 0.9952], ["Se", 0.6561, 0.9938, 0.1173], ["B", 0.5878, 0.0814, 0.6287], ["O", 0.5588, 0.2876, 0.5413], ["B", 0.0378, 0.8534, 0.8198], ["O", 0.919, 0.6231, 0.6426], ["O", 0.0454, 0.1338, 0.4037], ["N", 0.3476, 0.4147, 0.4203], ["B", 0.7038, 0.7949, 0.2768], ["N", 0.5616, 0.184, 0.8036], ["O", 0.419, 0.509, 0.5836], ["O", 0.3782, 0.3808, 0.6566], ["B", 0.2826, 0.0916, 0.3744], ["B", 0.4281, 0.6639, 0.3726], ["O", 0.1019, 0.0974, 0.883], ["O", 0.0468, 0.2058, 0.6037], ["B", 0.7338, 0.1975, 0.2699], ["B", 0.2964, 0.4085, 0.3715], ["O", 0.5085, 0.1096, 0.6007], ["O", 0.2781, 0.0724, 0.5459], ["B", 0.901, 0.717, 0.7525], ["O", 0.434, 0.3187, 0.4797], ["O", 0.9712, 0.4986, 0.6991], ["O", 0.9628, 0.8653, 0.3153], ["O", 0.727, 0.1066, 0.8194], ["O", 0.5799, 0.7844, 0.2651], ["O", 0.15, 0.7883, 0.3691], ["O", 0.4567, 0.4549, 0.7374], ["B", 0.6621, 0.9123, 0.6444], ["B", 0.6963, 0.383, 0.2352], ["O", 0.8892, 0.2387, 0.6474], ["O", 0.5209, 0.6158, 0.6755], ["N", 0.3511, 0.0071, 0.376], ["B", 0.9144, 0.0345, 0.3978], ["B", 0.8417, 0.6743, 0.6237], ["O", 0.6569, 0.1624, 0.6687], ["B", 0.0925, 0.9668, 0.3092], ["B", 0.6714, 0.6495, 0.4872], ["O", 0.7215, 0.2266, 0.567], ["B", 0.8672, 0.0104, 0.6956], ["O", 0.7363, 0.9715, 0.6871], ["N", 0.7431, 0.9254, 0.5031], ["O", 0.9116, 0.0344, 0.7446], ["O", 0.7139, 0.6256, 0.6418], ["B", 0.4522, 0.4829, 0.6889], ["O", 0.9869, 0.7394, 0.7912], ["O", 0.872, 0.8151, 0.7402], ["N", 0.0004, 0.9533, 0.8114], ["N", 0.1402, 0.59, 0.3309], ["B", 0.2295, 0.556, 0.3343], ["O", 0.9169, 0.0983, 0.8454], ["B", 0.6432, 0.3325, 0.8118], ["N", 0.3472, 0.8538, 0.8284], ["B", 0.3876, 0.5366, 0.4494], ["B", 0.4883, 0.0731, 0.3585], ["B", 0.8908, 0.138, 0.3307], ["O", 0.4392, 0.4304, 0.2432], ["B", 0.4252, 0.148, 0.788], ["O", 0.517, 0.1539, 0.3165], ["O", 0.8771, 0.4522, 0.4187], ["B", 0.44, 0.3132, 0.2396], ["O", 0.4016, 0.8229, 0.2761], ["B", 0.8345, 0.2954, 0.5411], ["B", 0.4152, 0.7795, 0.4436], ["O", 0.8273, 0.2763, 0.7258], ["O", 0.7494, 0.614, 0.8541], ["O", 0.5898, 0.0536, 0.3767], ["O", 0.9523, 0.315, 0.5627], ["B", 0.5791, 0.1785, 0.5555], ["N", 0.3629, 0.0018, 0.2522], ["B", 0.2752, 0.0583, 0.2518], ["B", 0.1219, 0.75, 0.8804], ["B", 0.3167, 0.8597, 0.2551], ["O", 0.3708, 0.5257, 0.4995], ["B", 0.8605, 0.8505, 0.3456], ["O", 0.344, 0.2001, 0.4059], ["O", 0.5421, 0.0819, 0.5144], ["O", 0.1931, 0.7601, 0.2388], ["N", 0.336, 0.5382, 0.3464], ["O", 0.3222, 0.1925, 0.2429], ["B", 0.2773, 0.8648, 0.3886], ["O", 0.3102, 0.8948, 0.5174], ["B", 0.1106, 0.1638, 0.3552], ["O", 0.7682, 0.3867, 0.8317], ["B", 0.2301, 0.9389, 0.5378], ["O", 0.4031, 0.2354, 0.7612], ["O", 0.2144, 0.2998, 0.3462], ["B", 0.3708, 0.3061, 0.4359], ["B", 0.6682, 0.4921, 0.4288], ["B", 0.4808, 0.3724, 0.7654], ["O", 0.7328, 0.8919, 0.8238], ["O", 0.7342, 0.7911, 0.3255], ["O", 0.8876, 0.7662, 0.5876], ["O", 0.8815, 0.901, 0.3925], ["O", 0.0057, 0.1461, 0.3158], ["B", 0.6329, 0.6816, 0.6466], ["N", 0.7833, 0.3305, 0.2507], ["B", 0.7945, 0.3908, 0.4597], ["O", 0.3144, 0.2749, 0.5782], ["B", 0.8855, 0.4682, 0.238], ["O", 0.2394, 0.5778, 0.2275], ["B", 0.1515, 0.6245, 0.2352], ["B", 0.0071, 0.0521, 0.847], ["B", 0.9136, 0.5744, 0.6885], ["B", 0.9574, 0.2526, 0.6043], ["O", 0.8495, 0.6014, 0.7266], ["N", 0.8252, 0.079, 0.3785], ["N", 0.5902, 0.4254, 0.8014], ["B", 0.6132, 0.7782, 0.8115], ["O", 0.61, 0.1018, 0.2485], ["O", 0.5987, 0.6519, 0.8079], ["B", 0.0483, 0.1011, 0.6264], ["O", 0.621, 0.5741, 0.445], ["N", 0.1425, 0.8619, 0.8545], ["B", 0.8345, 0.8775, 0.508], ["B", 0.5, 0.0901, 0.271], ["O", 0.1166, 0.6532, 0.9013], ["N", 0.7808, 0.1531, 0.3102], ["O", 0.9411, 0.6011, 0.3496], ["N", 0.4912, 0.8666, 0.4836], ["B", 0.6229, 0.898, 0.494], ["B", 0.7874, 0.0302, 0.8277], ["B", 0.0785, 0.6585, 0.3512], ["B", 0.3682, 0.3867, 0.6061], ["B", 0.5962, 0.0749, 0.8088], ["O", 0.4931, 0.7796, 0.3461], ["O", 0.5608, 0.3165, 0.2319], ["B", 0.7146, 0.0882, 0.3581], ["O", 0.3251, 0.8023, 0.4181], ["O", 0.1413, 0.9752, 0.2621], ["B", 0.4591, 0.5474, 0.5362], ["B", 0.4804, 0.9009, 0.8104], ["N", 0.1694, 0.0674, 0.346], ["B", 0.9219, 0.4043, 0.7368], ["N", 0.7902, 0.8169, 0.2374], ["O", 0.1429, 0.0678, 0.6131], ["B", 0.2736, 0.9229, 0.8289], ["B", 0.9877, 0.8524, 0.5564], ["O", 0.9557, 0.0205, 0.6607], ["O", 0.6631, 0.8022, 0.6262], ["O", 0.9646, 0.438, 0.7844], ["O", 0.5956, 0.6212, 0.5289], ["B", 0.7895, 0.2252, 0.6783], ["O", 0.9472, 0.3866, 0.8705], ["B", 0.4456, 0.9563, 0.507], ["B", 0.6468, 0.5658, 0.8206], ["O", 0.7289, 0.5191, 0.3836], ["B", 0.5521, 0.3261, 0.4957], ["O", 0.3102, 0.0347, 0.8018], ["O", 0.1003, 0.8435, 0.5493], ["O", 0.9587, 0.9401, 0.5309], ["B", 0.8935, 0.398, 0.8277], ["O", 0.5048, 0.7948, 0.8036], ["B", 0.9264, 0.9354, 0.7659], ["O", 0.5929, 0.9632, 0.6214], ["N", 0.6676, 0.3914, 0.4611], ["B", 0.2457, 0.139, 0.5797], ["O", 0.8464, 0.3458, 0.4943], ["O", 0.0181, 0.5292, 0.2322], ["N", 0.4278, 0.665, 0.4253], ["O", 0.7964, 0.5158, 0.2245], ["B", 0.4939, 0.7952, 0.2959], ["B", 0.8494, 0.5204, 0.3834], ["O", 0.8001, 0.752, 0.4877], ["H", 0.3515, 0.4171, 0.2517], ["H", 0.3325, 0.648, 0.2281], ["H", 0.7641, 0.8243, 0.2028], ["H", 0.8825, 0.8288, 0.2418], ["H", 0.2982, 0.7558, 0.8387], ["H", 0.0432, 0.4255, 0.8693], ["H", 0.0888, 0.1519, 0.907], ["H", 0.7807, 0.5505, 0.8587]]}, "structure_after_r2scan": {"lattice_angstrom": [[11.46, 0.0, 0.0], [-5.73, 9.924, 0.0], [0.0, 0.0, 27.135]], "sites_fractional": [["Mo", 0.071, 0.6177, 0.0494], ["Se", 0.7379, 0.2846, 0.9879], ["Se", 0.7382, 0.2836, 0.1105], ["Mo", 0.2379, 0.9508, 0.0494], ["Se", 0.9033, 0.6164, 0.9884], ["Se", 0.9047, 0.6176, 0.1111], ["Mo", 0.0712, 0.1171, 0.0494], ["Se", 0.7379, 0.7836, 0.9881], ["Se", 0.738, 0.7842, 0.1107], ["Mo", 0.2373, 0.4512, 0.0499], ["Se", 0.9047, 0.1171, 0.9877], ["Se", 0.9048, 0.1178, 0.1106], ["Mo", 0.4059, 0.7845, 0.0499], ["Se", 0.0719, 0.4521, 0.9878], ["Se", 0.0696, 0.4502, 0.1106], ["Mo", 0.4051, 0.2841, 0.0495], ["Se", 0.071, 0.95, 0.9879], ["Se", 0.0714, 0.9508, 0.1109], ["Mo", 0.5711, 0.6171, 0.0496], ["Se", 0.2382, 0.285, 0.9886], ["Se", 0.2378, 0.2839, 0.111], ["Mo", 0.7379, 0.9508, 0.0494], ["Se", 0.4044, 0.6174, 0.9884], ["Se", 0.4046, 0.6172, 0.1113], ["Mo", 0.5711, 0.1173, 0.0493], ["Se", 0.2396, 0.7845, 0.9887], ["Se", 0.2385, 0.7844, 0.1108], ["Mo", 0.7374, 0.4508, 0.0498], ["Se", 0.4045, 0.1173, 0.9879], ["Se", 0.4043, 0.1168, 0.1108], ["Mo", 0.9048, 0.7837, 0.0495], ["Se", 0.5715, 0.451, 0.9881], ["Se", 0.5711, 0.4507, 0.1112], ["Mo", 0.9051, 0.2842, 0.0489], ["Se", 0.5715, 0.9507, 0.988], ["Se", 0.5721, 0.9515, 0.1112], ["B", 0.6109, 0.0834, 0.623], ["O", 0.5905, 0.3015, 0.5409], ["B", 0.0849, 0.8968, 0.8119], ["O", 0.9644, 0.6435, 0.6439], ["O", 0.0345, 0.1158, 0.411], ["N", 0.3695, 0.4277, 0.4206], ["B", 0.7073, 0.7588, 0.2823], ["N", 0.6083, 0.2294, 0.8147], ["O", 0.3815, 0.5107, 0.5841], ["O", 0.4004, 0.4112, 0.6609], ["B", 0.2896, 0.0957, 0.3813], ["B", 0.429, 0.6649, 0.3663], ["O", 0.1688, 0.1512, 0.8694], ["O", 0.0849, 0.2449, 0.606], ["B", 0.7293, 0.173, 0.2719], ["B", 0.2981, 0.4089, 0.3749], ["O", 0.5307, 0.1084, 0.5934], ["O", 0.3174, 0.1031, 0.5437], ["B", 0.9399, 0.7506, 0.7482], ["O", 0.4597, 0.3342, 0.4804], ["O", 0.9835, 0.4997, 0.7014], ["O", 0.9565, 0.8509, 0.3322], ["O", 0.7737, 0.1501, 0.8256], ["O", 0.5897, 0.7467, 0.2626], ["O", 0.152, 0.7865, 0.3689], ["O", 0.5242, 0.4981, 0.7364], ["B", 0.695, 0.9241, 0.6381], ["B", 0.6689, 0.3297, 0.2273], ["O", 0.9098, 0.2498, 0.6496], ["O", 0.5702, 0.6398, 0.6684], ["N", 0.3525, 0.0091, 0.3786], ["B", 0.8996, 0.0216, 0.407], ["B", 0.897, 0.7047, 0.6243], ["O", 0.6726, 0.1645, 0.6633], ["B", 0.0881, 0.9439, 0.3254], ["B", 0.6733, 0.6565, 0.5036], ["O", 0.7473, 0.2304, 0.5628], ["B", 0.8939, 0.032, 0.6904], ["O", 0.7606, 0.9818, 0.6821], ["N", 0.7548, 0.9293, 0.4993], ["O", 0.9408, 0.0629, 0.7387], ["O", 0.762, 0.647, 0.6345], ["B", 0.4976, 0.5136, 0.6884], ["O", 0.0405, 0.7851, 0.7824], ["O", 0.8993, 0.8416, 0.7378], ["N", 0.0447, 0.9938, 0.8033], ["N", 0.1485, 0.598, 0.3229], ["B", 0.2274, 0.5518, 0.3315], ["O", 0.9726, 0.1455, 0.8392], ["B", 0.6906, 0.3791, 0.8215], ["N", 0.3961, 0.91, 0.854], ["B", 0.4103, 0.5551, 0.4471], ["B", 0.4895, 0.0701, 0.3604], ["B", 0.8897, 0.131, 0.3371], ["O", 0.4238, 0.3766, 0.2386], ["B", 0.4729, 0.1915, 0.7974], ["O", 0.5163, 0.1354, 0.3151], ["O", 0.9054, 0.4931, 0.4243], ["B", 0.4197, 0.2565, 0.2385], ["O", 0.4047, 0.7721, 0.2521], ["B", 0.8649, 0.326, 0.5444], ["B", 0.431, 0.7883, 0.4375], ["O", 0.8285, 0.2792, 0.7255], ["O", 0.8091, 0.6675, 0.8566], ["O", 0.5912, 0.0568, 0.3821], ["O", 0.9811, 0.3531, 0.5691], ["B", 0.606, 0.1864, 0.5504], ["N", 0.3614, 0.9603, 0.2576], ["B", 0.2686, 0.0112, 0.2638], ["B", 0.1141, 0.7743, 0.8754], ["B", 0.3167, 0.8204, 0.2484], ["O", 0.3848, 0.5512, 0.4968], ["B", 0.846, 0.8341, 0.3573], ["O", 0.3615, 0.2112, 0.4079], ["O", 0.5699, 0.1, 0.5067], ["O", 0.1876, 0.7344, 0.2332], ["N", 0.3309, 0.5313, 0.346], ["O", 0.304, 0.1413, 0.2514], ["B", 0.2793, 0.8637, 0.3879], ["O", 0.3336, 0.926, 0.5045], ["B", 0.1045, 0.1561, 0.3623], ["O", 0.8157, 0.4333, 0.8425], ["B", 0.2595, 0.9725, 0.5287], ["O", 0.4543, 0.2791, 0.7687], ["O", 0.2034, 0.2932, 0.3561], ["B", 0.3937, 0.3217, 0.4373], ["B", 0.6992, 0.5405, 0.4381], ["B", 0.5358, 0.4167, 0.7699], ["O", 0.7816, 0.9365, 0.8245], ["O", 0.7265, 0.7786, 0.3326], ["O", 0.964, 0.8179, 0.598], ["O", 0.8561, 0.8863, 0.404], ["O", 0.0013, 0.1323, 0.3229], ["B", 0.6818, 0.7036, 0.6396], ["N", 0.7686, 0.2965, 0.2468], ["B", 0.8273, 0.4363, 0.4663], ["O", 0.3624, 0.2995, 0.5845], ["B", 0.8576, 0.438, 0.2326], ["O", 0.1933, 0.528, 0.2209], ["B", 0.1256, 0.5952, 0.2316], ["B", 0.0628, 0.0984, 0.8376], ["B", 0.9448, 0.5903, 0.6898], ["B", 0.9879, 0.2831, 0.6082], ["O", 0.8852, 0.6298, 0.7256], ["N", 0.8229, 0.0778, 0.3861], ["N", 0.6391, 0.4721, 0.8087], ["B", 0.6564, 0.8212, 0.8248], ["O", 0.6097, 0.0621, 0.254], ["O", 0.6386, 0.6936, 0.8195], ["B", 0.0782, 0.1298, 0.623], ["O", 0.6367, 0.6067, 0.4563], ["N", 0.1726, 0.8975, 0.8521], ["B", 0.8425, 0.8843, 0.5163], ["B", 0.4974, 0.0548, 0.2733], ["O", 0.0607, 0.6646, 0.8959], ["N", 0.7836, 0.1502, 0.3162], ["O", 0.9463, 0.5981, 0.3465], ["N", 0.5077, 0.88, 0.4764], ["B", 0.6364, 0.9057, 0.4887], ["B", 0.8367, 0.0745, 0.8285], ["B", 0.0845, 0.6597, 0.3469], ["B", 0.3792, 0.4078, 0.6105], ["B", 0.6407, 0.1196, 0.8217], ["O", 0.4808, 0.7723, 0.3344], ["O", 0.5333, 0.2509, 0.225], ["B", 0.7149, 0.0897, 0.3637], ["O", 0.3333, 0.8012, 0.4132], ["O", 0.1434, 0.9301, 0.2826], ["B", 0.4461, 0.5538, 0.5398], ["B", 0.5245, 0.9467, 0.8335], ["N", 0.1648, 0.0613, 0.3571], ["B", 0.9289, 0.4043, 0.7382], ["N", 0.7976, 0.7552, 0.2487], ["O", 0.1678, 0.0926, 0.6063], ["B", 0.3155, 0.9668, 0.8397], ["B", 0.0238, 0.8914, 0.5572], ["O", 0.9823, 0.0443, 0.6549], ["O", 0.7102, 0.8232, 0.6184], ["O", 0.9736, 0.4325, 0.7855], ["O", 0.5843, 0.6117, 0.5415], ["B", 0.8023, 0.2314, 0.6775], ["O", 0.9841, 0.3896, 0.8708], ["B", 0.4685, 0.9764, 0.4975], ["B", 0.6969, 0.613, 0.8273], ["O", 0.7685, 0.5816, 0.3945], ["B", 0.5804, 0.3512, 0.4976], ["O", 0.3585, 0.0745, 0.8091], ["O", 0.127, 0.883, 0.5356], ["O", 0.9694, 0.9632, 0.5349], ["B", 0.9232, 0.4135, 0.8324], ["O", 0.5468, 0.8378, 0.8319], ["B", 0.9591, 0.9667, 0.7604], ["O", 0.6197, 0.9682, 0.6149], ["N", 0.7003, 0.4359, 0.4675], ["B", 0.2828, 0.166, 0.5784], ["O", 0.8816, 0.3956, 0.5014], ["O", 0.9876, 0.5252, 0.2301], ["N", 0.4464, 0.6769, 0.4188], ["O", 0.7553, 0.4628, 0.2138], ["B", 0.494, 0.7655, 0.2839], ["B", 0.8728, 0.5557, 0.3883], ["O", 0.8042, 0.7488, 0.5127], ["H", 0.341, 0.3687, 0.2509], ["H", 0.2894, 0.5905, 0.2213], ["H", 0.7717, 0.7354, 0.2131], ["H", 0.884, 0.7588, 0.2582], ["H", 0.3467, 0.8147, 0.8677], ["H", 0.0383, 0.3531, 0.8588], ["H", 0.1664, 0.2149, 0.8919], ["H", 0.8447, 0.6067, 0.8606]]}, "definitions": "The barrier for holes is the channel's valence edge less the insulator's, and that for electrons is the insulator's conduction edge less the channel's. By our own rule, the glass's valence edge passes over one filled level for every 20 anions, which in oxides usually puts it 0.2 to 0.7 eV under the highest, and with nitrogen can put it further. Its conduction edge passes over up to as many empty levels that are spread over fewer than ten atoms.", "run_times": ["r²SCAN and HSE06 on the channel in our DFT code, 2 runs (3 to 12 atoms): 10 to 58 s each on 16 vCPUs (AMD EPYC).", "melt, quench and vibrations of the glass with PET-MAD, 6 runs (137 atoms): 1,628 to 3,449 s each on 4 vCPUs (AMD EPYC, Intel Xeon).", "r²SCAN relaxation of the glass in our DFT code, 6 runs (137 atoms): 357 to 791 s each on 16 vCPUs (AMD EPYC, Intel Xeon).", "levels of the glass in our DFT code, once with HSE06 and twice with dielectric-dependent PBE0, 6 runs (137 atoms): 206 to 301 s each on 16 vCPUs (AMD EPYC).", "melt and quench of the film with PET-MAD, 16 runs (170 atoms): 2,036 to 6,498 s each on 4 vCPUs (AMD EPYC, Intel Xeon).", "relaxation of the sheet on the film with PET-MAD and D3, 16 runs (206 atoms): 356 to 1,137 s each on 4 vCPUs (AMD EPYC, Intel Xeon).", "r²SCAN+rVV10 relaxation of the stack in our DFT code, 16 runs (206 atoms): 74 to 151 s each on 16 vCPUs (AMD EPYC, Intel Xeon)."]}